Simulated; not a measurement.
{"material": "amorphous Hf₂Si₂O₅N₂", "defect": "interstitial F", "method": "These results are calculated by density functional theory, in the hybrid HSE06 unless a key names another functional. The film is modelled by 6 periodic cells, with no surface, which were chosen from 12 for a low energy, a wide gap and few dangling bonds. First the learned potential PET-MAD-S 1.6 quenched them from the melt at about 70 K/ps, with springs to keep hot anions from pairing. r²SCAN then aged each by keeping whichever of over 100 local disturbances lowered it, and r²SCAN+rVV10 relaxed it to zero stress. Plain r²SCAN then relaxed its atoms once more. Each site is a random hollow of a cell. The film only relaxes about the defect, and isn't melted or annealed with it, so an impurity that was there during growth may be bonded otherwise. The search can move the defect by a bond or more, and to another place at each charge. Our plane-wave PAW DFT code relaxed each charge at fixed volume and spin, first in r²SCAN (500 eV) from distorted starts and from the neighbouring charges' structures, and then in HSE06 (450 eV) from the best of those, at Γ. Spin–orbit coupling and zero-point motion are left out. Charged cells have Kumagai and Oba's correction, and vertical levels that of Gake et al., both in our own code, with the film's dielectric constants from perturbation theory in r²SCAN, at Γ in one to three of its cells.", "known_error": "In our tests, mostly on vacancies, H and main-group guests in oxides and nitrides, a site's thermodynamic level in HSE06 moved by 0.05 eV in VASP at the same structures (root mean square), by 0.2 in a cell four times as large, and by 0.2 with 60% more starts, which moved a mean of six sites by 0.1. Most hardly moved, and a few by 1 eV or more. Those starts moved HSE06's vertical levels by 0.4 eV, and formation energies in both HSE06 and r²SCAN by 0.2, apart from two sites in Si₃N₄. Where we compared them, HSE06's gaps of such cells lay from about 1.5 eV under measured ones (SiO₂ and AlN) to about 1 over (Nb₂O₅), so whether a level near an edge is in a real film's gap isn't settled.", "check_against_measurements": "We found no measured level of an identified defect in an amorphous nitride. In HSE06, eleven vertical levels in amorphous oxides were 0.9 eV from measured absorption, photoemission and detrapping energies (root mean square), which misses our bar of 0.6, though an absorption also has the attraction that these leave out. The error in a change was 1.2 eV, against 2.1 for predicting none. HSE06's thermodynamic levels in two silicate glasses failed against redox potentials in melts: under 80% of pairs were in order, and changes were worse than predicting none. A melt compensates each charge and these cells don't, and the errors follow the defect's charge, by about 1 eV for each unit.", "definitions": "A level is the Fermi level at which two relaxed charges are equal in energy, whatever barrier lies between them. A vertical level keeps the atoms of its first charge, and has no attraction between electron and hole. Each method's edges are its own highest filled and lowest empty levels of the same cell with nothing added. They can be tail states, and they and the film's own traps can lie on the miscoordinated atoms that a fast quench leaves. U is the level at which a charge gains an electron less that at which it loses one. It is given only at sites where every carrier is on or beside the defect, so its mean needn't be the difference of the mean levels. A carrier counts as spread if under about half of it lies in a sphere of 15 atoms' volume. So small a cell can't hold a shallow, hydrogen-like state. A state with no unpaired electron is spin-restricted. Each method has its own state of each charge, which is the lowest that it found, except that one with a spread carrier has to be 0.7 eV lower to count, and one with a carrier trapped elsewhere 0.5 eV. Charges that weren't tried can be lower, as the film itself can trap further carriers. A bond is any contact within 0.45 Å of the covalent radii's sum that no third atom bridges at over 80°. Formation energies have the Fermi level at the method's own valence edge, and exchange atoms with F₂ molecules. They leave out what the glass itself gained, where undoing the defect shows a gain. An atom's spin or share is that in its Voronoi cell.", "charges_tried": ["0", "−1"], "site": "1 of 6", "place_angstrom": [9.37, 5.2, 6.45], "the_host_cells_atoms_by_number_of_bonds_in_r2scan": {"Hf": {"5": 2, "6": 12, "7": 4, "8": 2}, "N": {"3": 13, "4": 7}, "O": {"2": 14, "3": 32, "4": 4}, "Si": {"4": 19, "5": 1}}, "structure_before_relaxing_made_from_the_r2scan_host": {"lattice_angstrom": [[10.863, -0.011, -0.057], [-0.015, 11.334, -0.1], [-0.055, -0.101, 10.907]], "positions_angstrom": {"Hf1": [5.56, 5.99, 1.09], "Hf2": [10.49, 3.2, 0.88], "Hf3": [9.52, 10.22, 4.13], "Hf4": [1.74, 9.05, 3.22], "Hf5": [0.62, 1.36, 3.34], "Hf6": [0.44, 8.53, 8.6], "Hf7": [5.23, 2.88, 7.37], "Hf8": [8.93, 10.75, 7.78], "Hf9": [5.59, 2.89, 0.11], "Hf10": [8.07, 7.49, 9.51], "Hf11": [2.62, 6.98, -0.05], "Hf12": [9.38, 11.02, 0.49], "Hf13": [0.85, 6.94, 5.87], "Hf14": [4.26, 0.03, 8.98], "Hf15": [10.67, 5.39, 9.51], "Hf16": [6.47, 11.1, 5.69], "Hf17": [3.27, 2.99, 2.27], "Hf18": [4.59, 8.29, 8.82], "Hf19": [2.56, 3.46, 9.36], "Hf20": [7.2, 9.18, 2.26], "N21": [7.0, 2.75, 9.11], "N22": [5.1, 4.14, 2.03], "N23": [2.23, 5.58, 9.17], "N24": [4.67, 9.85, 10.13], "N25": [9.68, 6.85, 2.06], "N26": [2.04, 5.26, 6.29], "N27": [10.22, 7.36, 10.27], "N28": [6.91, 11.38, 7.78], "N29": [9.02, 3.53, 5.25], "N30": [5.99, 0.71, 10.44], "N31": [1.25, 2.93, 7.61], "N32": [9.37, 4.76, 0.18], "N33": [6.93, 4.03, 6.92], "N34": [4.03, 9.88, 7.51], "N35": [10.29, 5.86, 4.64], "N36": [5.71, 10.43, 1.79], "N37": [9.92, 0.91, 4.51], "N38": [3.99, 7.01, 7.16], "N39": [10.77, 8.49, 4.27], "N40": [1.44, 8.73, 6.78], "O41": [5.97, 8.06, 5.44], "O42": [4.52, 6.98, 10.51], "O43": [7.49, 5.12, 2.25], "O44": [2.63, 1.54, 3.88], "O45": [8.59, 0.45, 9.8], "O46": [7.48, 9.78, 0.13], "O47": [3.98, 4.35, 7.9], "O48": [4.36, 6.35, 4.48], "O49": [6.58, 3.48, 4.19], "O50": [6.21, 7.43, 2.85], "O51": [7.31, 10.29, 3.91], "O52": [8.21, 5.63, 8.79], "O53": [10.8, 1.52, 9.41], "O54": [7.52, 6.92, 0.5], "O55": [7.28, 5.79, 4.95], "O56": [7.12, 2.6, 1.53], "O57": [4.32, 2.18, 9.01], "O58": [5.87, 4.69, 10.51], "O59": [2.36, 0.46, 9.53], "O60": [0.76, 3.68, 10.27], "O61": [2.21, 8.35, 9.6], "O62": [2.5, 11.21, 5.72], "O63": [3.27, 2.7, 5.91], "O64": [0.99, 5.91, 0.66], "O65": [4.84, 1.06, 6.47], "O66": [6.5, 8.06, 8.6], "O67": [8.31, 7.91, 4.08], "O68": [3.19, 10.23, 2.58], "O69": [10.83, 6.69, 7.71], "O70": [9.93, 1.3, 1.49], "O71": [3.46, 3.32, 0.24], "O72": [1.38, 2.49, 1.76], "O73": [0.21, 10.65, 8.16], "O74": [9.12, 9.87, 2.11], "O75": [4.37, 1.33, 1.89], "O76": [9.16, 8.94, 8.51], "O77": [7.44, 1.4, 5.53], "O78": [3.6, 6.52, 1.88], "O79": [3.47, 8.83, 5.09], "O80": [0.75, 3.29, 4.92], "O81": [4.76, 11.59, 4.2], "O82": [8.56, 10.22, 5.97], "O83": [10.22, 3.71, 2.81], "O84": [2.68, 4.52, 3.42], "O85": [9.56, 3.7, 8.35], "O86": [0.22, 10.55, 10.66], "O87": [1.2, 8.28, 1.44], "O88": [1.98, 7.05, 3.89], "O89": [0.59, 10.74, 3.11], "O90": [9.6, 1.49, 7.09], "Si91": [9.81, 7.2, 3.74], "Si92": [3.15, 6.04, 3.4], "Si93": [1.84, 3.57, 6.14], "Si94": [4.4, 7.53, 5.61], "Si95": [0.8, 0.15, 9.53], "Si96": [2.78, 9.71, 6.39], "Si97": [9.0, 1.84, 5.51], "Si98": [4.45, 11.24, 2.57], "Si99": [10.89, 7.21, 0.93], "Si100": [6.84, 7.2, 4.36], "Si101": [6.62, 3.7, 2.58], "Si102": [10.59, 2.44, 8.05], "Si103": [8.58, 5.79, 1.21], "Si104": [3.05, 5.69, 7.61], "Si105": [5.96, 10.59, 0.13], "Si106": [7.14, 1.05, 9.25], "Si107": [7.87, 4.06, 8.36], "Si108": [10.3, 4.21, 4.35], "Si109": [3.53, 1.07, 5.26], "Si110": [7.45, 4.24, 5.35], "F111": [9.37, 5.2, 6.45]}}, "gap_in_hse06_ev": 4.63, "gap_in_r2scan_ev": 3.72, "levels": [{"charges": "0/−1", "above_valence_edge_in_hse06_ev": 0.77, "below_conduction_edge_in_hse06_ev": 3.87, "above_valence_edge_in_r2scan_ev": 0.24, "notes_on_hse06": ["Here the spin changes on the atoms beside the F, and hardly on the F itself."]}], "vertical_levels": [{"from_charge": "0", "to_charge": "−1", "above_valence_edge_in_hse06_ev": 2.7, "below_conduction_edge_in_hse06_ev": 1.93}], "states_in_hse06": [{"charge": "0", "unpaired_electrons": 1, "carriers": "on or beside the defect", "lowest_of_the_charges_tried_at_fermi_levels": "below 0.77 eV", "formation_energy_in_hse06_ev": -1.95, "formation_energy_in_r2scan_ev": -2.26, "bonds_of_the_added_F": "Hf at 2.16, Hf at 2.25 Å", "atoms_with_most_spin": [{"atom": "N40", "spin": 0.81, "from_the_added_atom_angstrom": 2.5, "bonds": "Si at 1.74, Hf at 2.21, Hf at 2.32 Å"}, {"atom": "N38", "spin": 0.11, "from_the_added_atom_angstrom": 4.8, "bonds": "Si at 1.70, Si at 1.70, Hf at 2.19 Å"}], "other_minima": [{"uncorrected_energy_over_this_in_hse06_ev": -0.16, "unpaired_electrons": 1, "carriers": "some trapped elsewhere in the film"}], "unpaired_electrons_tried_in_either_method": [1], "starts": {"HSE06": 2, "r²SCAN": 23}, "largest_force_ev_per_angstrom": 0.019, "relaxed_positions_of_atoms_that_moved_over_0.15_angstrom": {"Hf12": [9.43, 10.9, 0.39], "Hf14": [4.42, 0.05, 8.87], "N34": [4.36, 9.9, 7.33], "N40": [1.72, 8.73, 6.82], "O53": [10.89, 1.43, 9.31], "O59": [2.44, 0.34, 9.3], "O69": [11.03, 6.55, 7.83], "O73": [0.22, 10.56, 8.04], "O76": [9.09, 9.15, 8.95], "Si95": [0.89, 0.05, 9.39], "Si96": [3.03, 9.75, 6.32], "F111": [10.12, 8.4, 6.72]}}, {"charge": "−1", "unpaired_electrons": 0, "lowest_of_the_charges_tried_at_fermi_levels": "above 0.77 eV", "formation_energy_in_hse06_ev": -1.18, "formation_energy_in_r2scan_ev": -2.03, "correction_included_in_hse06_ev": 0.06, "bonds_of_the_added_F": "Si at 1.58 Å", "other_minima": [{"uncorrected_energy_over_this_in_hse06_ev": 0.12, "unpaired_electrons": 0}], "unpaired_electrons_tried_in_either_method": [0], "starts": {"HSE06": 2, "r²SCAN": 13}, "largest_force_ev_per_angstrom": 0.044, "relaxed_positions_of_atoms_that_moved_over_0.15_angstrom": {"Hf10": [8.11, 7.42, 9.37], "Hf14": [4.15, 0.02, 9.16], "N34": [3.94, 9.93, 7.64], "N36": [5.74, 10.59, 1.87], "O41": [6.06, 8.05, 5.59], "O50": [6.04, 7.58, 2.31], "O51": [7.3, 10.24, 4.05], "O54": [7.58, 6.85, 0.3], "O59": [2.29, 0.5, 9.76], "O79": [3.64, 8.88, 5.18], "Si100": [7.43, 7.27, 5.32], "F111": [8.35, 7.47, 6.6]}}]}